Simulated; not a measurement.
{"step": "Ru(CO)3* → Ru(CO)2* + CO*", "face": "Ru(10-11)", "about": "Part of a network of reactions for the thermal atomic layer deposition of Ru on itself. The slab was cut from the crystal at rev-vdW-DF2's lattice (a = 2.711, c = 4.276 Å), and is 6.5 Å thick, with its lowest 50% of atoms held. In rev-vdW-DF2 its surface energy is 10% above that of the lowest face that was tried, (0001). In rev-vdW-DF2's tests of this slab with Cl, CO and an adatom, a finer k-mesh than the energies' moved an energy of adsorption by up to 0.02 eV (1.0%), a wider cell (where the site was the same) by 0.008 eV (0.4%), and more held layers by 0.09 eV (4.8%), where the percentages are of those energies' mean size.", "method": "Plane-wave PAW DFT in our DFT code. rev-vdW-DF2 made the structures and vibrations, from starts that learned potentials proposed, and r²SCAN+rVV10, optB88-vdW and RPBE are single points on those structures. optB88-vdW is close kin to rev-vdW-DF2, so their agreement shows little, and RPBE has no dispersion, so it binds large fragments too weakly. A star marks what is adsorbed. Each fragment is alone in its cell on a clean face, where a film that grows is crowded and rough. Energies are electronic, with no zero-point energy unless they say so. The slab is Ru56, with its lowest 28 atoms held, in a cell of 0.93 nm² by 25 Å, with a dipole correction. Its k-mesh is 2×2 shifted for structures and 3×3 for energies, which are extrapolated from a Gaussian smearing of 0.2 eV. Each energy had a search for lower electronic states. rev-vdW-DF2's also tested for a magnet, and the other methods have spin only where it found one. Wavenumbers are with the slab held still, so by the reduced mass the stretch of a bond to one of its atoms is too low, by up to about half where that atom is much the lighter. Reactants and products are each at their lowest found, and apart, from runs that aren't among those timed here. Atoms count as bonded within 1.22 times the sum of their covalent radii plus 0.1 Å, and hollows of different stacking aren't told apart.", "search": "The learned potential PET-MAD began 18 scans and 40 guesses with the bonds half made, and refined the lowest, which it also tried at 24 other places. Another learned potential climbed from 32 copies of the lowest tops. DFT tried 4 of the lowest paths, and a lower one may exist. Moves between sites and conformers are taken to be faster than the step. One calculator jumped between all these structures, which is the likely cause of any warning on its trajectory's energy.", "known_errors": ["Against 15 barriers of small molecules on Ru, Rh, Ir and NiAl, derived from measurements (three are those of functionals that match molecular beams, one of them RPBE), the mean absolute error was 0.41 eV (46% of the mean size) in rev-vdW-DF2, 0.50 (55%) in r²SCAN+rVV10, 0.35 (39%) in optB88-vdW and 0.16 (18%) in RPBE. On average rev-vdW-DF2 put the 7 from the gas 0.56 eV (77%) too low, the 5 splittings on the surface 0.29 eV (31%) too low and the 3 recombinations 0.28 eV (22%) too high. In rev-vdW-DF2, 29 differences between them of over 0.2 eV (0.87 on average) were 58% off, and 86% had the right sign. So rev-vdW-DF2 missed our pass mark (0.2 eV and 25%, with differences under 50% off and 85% right in sign). RPBE met it. Trends between faces are barely tested. No measured case had a halogen, a precursor or a large ligand, or was on Mo or a silicide.", "In all 26 whole reactions that were checked against tabulated enthalpies (of metal halides, carbonyls and RuO₄), all four methods put the way from the gaseous precursor to the film too far uphill, by a mean 1.6 to 1.9 eV a molecule (47% to 57% of the mean size). Their spread doesn't show this error, and how it's shared among the steps is unknown.", "A random 162 steps were searched again on PET-MAD alone, about three times as hard and from another seed. In rev-vdW-DF2 its top was over 0.1 eV lower (about 14% of a typical barrier) in 24, and that much higher in 11. Only 10 of the lower ones were converged saddles that lead to the products, and those were at most 0.5 eV lower.", "As a test of the program alone, VASP made r²SCAN+rVV10 single points on the same structures for 1099 steps of smaller fragments without spin. Its barriers differed from our DFT code's by a mean 0.004 eV (0.6% of their mean size), and by at most 0.03."], "outcome": "The top is a saddle that was converged on DFT's forces, with a negative curvature along its mode. DFT relaxations from its two sides gave the structures before and after it. Those could stop at 0.05 eV/Å, so either may be a shelf and no true minimum.", "top_above_the_reactants_eV": {"rev-vdW-DF2": 0.04, "r²SCAN+rVV10": 0.02, "optB88-vdW": 0.0, "RPBE": -0.14, "range": "0.18 eV, of values near zero (0.04 eV without RPBE)"}, "reaction_energy_eV": {"rev-vdW-DF2": -0.7, "r²SCAN+rVV10": -0.81, "optB88-vdW": -0.61, "RPBE": -0.59, "range": "0.22 eV, 32% of their mean size (0.20 eV without RPBE)", "signs": "agree"}, "rates": {"about": "By transition-state theory, at kT/h over the highest in free energy of the top and the two sides, with no tunnelling, diffusion or count of equivalent paths. Where two fragments meet, a constant is per site, and is to be multiplied by both coverages. The adsorbate's atoms vibrate harmonically on a rigid slab, with imaginary modes and those under 50 cm⁻¹ raised to that, which understates the entropy of what is loosely bound.", "°C": [200, 300, 400], "forward": {"rev-vdW-DF2_zero_point_change_to_the_top_eV": 0.0, "rev-vdW-DF2_prefactor_over_the_top_at_300_°C_per_s": "1.6e+13", "log10_rate_constant_per_s": {"rev-vdW-DF2": [12.7, 12.8, 12.9], "r²SCAN+rVV10": [13.0, 13.1, 13.1], "optB88-vdW": [13.0, 13.1, 13.1], "RPBE": [13.0, 13.1, 13.1], "range": [0.3, 0.3, 0.2], "range_without_RPBE": [0.3, 0.3, 0.2]}}, "backward": {"rev-vdW-DF2_zero_point_change_to_the_top_eV": 0.02, "rev-vdW-DF2_prefactor_over_the_top_at_300_°C_per_s": "2.3e+13", "log10_rate_constant_per_s": {"rev-vdW-DF2": [5.2, 6.6, 7.6], "r²SCAN+rVV10": [4.3, 5.9, 7.0], "optB88-vdW": [6.5, 7.7, 8.6], "RPBE": [6.6, 7.8, 8.7], "range": [2.3, 1.9, 1.7], "range_without_RPBE": [2.2, 1.8, 1.6]}}}, "in_rev-vdW-DF2": {"apart": {"Ru(CO)3*": "Ru to 4 Ru; C to 4 Ru; C to 2 Ru; O to 2 Ru", "Ru(CO)2*": "Ru to 4 Ru; C to 3 Ru (×2); O to 1 Ru", "CO*": "C to 4 Ru"}, "along_the_path": {"before": {"eV_against_the_top_on_the_structures_mesh": -0.1, "parting_Ru1–C2_Å": 2.46, "bonded": "Ru to 4 Ru; C to 2 Ru; C to 3 Ru; O to 1 Ru"}, "top": {"eV_against_the_top_on_the_structures_mesh": 0.0, "parting_Ru1–C2_Å": 2.8, "bonded": "Ru to 4 Ru; C to 2 Ru; C to 3 Ru; O to 1 Ru"}, "after": {"eV_against_the_top_on_the_structures_mesh": -0.09, "parting_Ru1–C2_Å": 3.32, "bonded": "Ru to 4 Ru; C to 3 Ru (×2); O to 1 Ru"}}, "at_the_top": {"bonds_to_the_slab_Å": {"Ru1–Ru(s)": [2.52, 2.63, 2.68, 2.79], "C2–Ru(s)": [2.01, 2.07], "C6–Ru(s)": [2.15, 2.27, 2.31], "O7–Ru(s)": [2.17]}, "own_bonds_Å": {"C2–O3": 1.2, "Ru1–C4": 1.91, "C4–O5": 1.15, "Ru1–C6": 1.94, "C6–O7": 1.25}, "bader_charge_e": -0.88, "bader_charges_e": {"Ru1": 0.41, "C2": 0.62, "O3": -1.07, "C4": 0.9, "O5": -1.09, "C6": 0.4, "O7": -1.05}, "work_function_eV": {"clean": 5.2, "with_it": 5.67}, "d_band_centre_of_the_bonded_atoms_when_clean_eV": -1.38, "largest_move_of_a_slab_atom_Å": 0.16, "wavenumbers_cm-1": "74i 46 48 100 114 132 145 157 271 277 288 290 348 382 392 405 435 513 1411 1678 1972", "structure_Å": "Ru1 0.00 0.00 1.73; C2 -2.65 0.86 1.43; O3 -2.60 0.81 2.62; C4 -0.07 -1.39 3.05; O5 -0.07 -2.26 3.80; C6 1.91 0.24 1.46; O7 2.98 0.18 2.10; Ru(s) 1.35 1.48 -0.21; Ru(s) 1.35 -1.24 -0.22; Ru(s) -1.27 1.58 0.06; Ru(s) -1.27 -1.38 0.05; Ru(s) -3.48 0.13 -0.26; Ru(s) 3.68 0.13 0.05"}}, "notes": ["In RPBE the top lies below the reactants or the products, so the barrier is only the rise to the higher of those."], "notes_on_the_results": {"doubts": ["Ru(CO)3* has a ligand that touches its Ru only by another atom than the usual C, which is 2.82 Å away."]}, "run_times": ["a search for a fragment's poses with the learned potential PET-MAD (63 atoms): 592 s on 16 vCPUs (AMD EPYC).", "a search for a step's saddles with the learned potential PET-MAD (63 atoms): 827 s on 16 vCPUs (AMD EPYC).", "rev-vdW-DF2 search for a saddle and its ends in our DFT code, with the learned potential PET-MAD choosing the steps, 2 runs (63 atoms): 245 to 2,109 s each on 16 vCPUs (AMD EPYC, Intel Xeon).", "rev-vdW-DF2 relaxation of a slab in our DFT code (56 atoms): 27 s on 16 vCPUs (AMD EPYC).", "rev-vdW-DF2 single point on a slab in our DFT code, with a search for lower electronic states, 3 runs (56 to 63 atoms): 19 to 522 s each on 16 vCPUs (AMD EPYC, Intel Xeon).", "r²SCAN+rVV10 single point on a slab in our DFT code, with a search for lower electronic states, 2 runs (56 to 63 atoms): 107 to 189 s each on 16 vCPUs (AMD EPYC).", "optB88-vdW single point on a slab in our DFT code, with a search for lower electronic states, 2 runs (56 to 63 atoms): 56 to 68 s each on 16 vCPUs (AMD EPYC, Intel Xeon).", "RPBE single point on a slab in our DFT code, with a search for lower electronic states, 2 runs (56 to 63 atoms): 29 to 59 s each on 16 vCPUs (AMD EPYC, Intel Xeon).", "searches for saddles and their ends with a learned potential, and not DFT (63 atoms): 35 s on one shared H100.", "rev-vdW-DF2 force constants of an adsorbate by finite differences in our DFT code, 2 runs (63 atoms): 432 to 525 s each on 16 vCPUs (AMD EPYC, Intel Xeon)."]}